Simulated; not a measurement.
{"title": "HCl breaking the Ge–Si dimer bond of (*Si)₂(*SiH)GeH, on Si(100)-(2×1), with one H on each dimer atom", "sort": "cleavage of a dimer bond", "process": "chemical etching, by neutral molecules or atoms in a vacuum, with no ions, light or solvent", "equation": "(*Si)₂(*SiH)GeH + HCl(g) → (*Si)₂GeHCl + *SiH₂", "notation": "A star marks an atom that is bound to the rest of the solid, a dot a dangling bond, and (g) one molecule or atom in the gas.", "surface": "Si(100)-(2×1), with one H on each dimer atom. Ge took the place of the reacting Si atom.", "molecules": ["HCl, hydrogen chloride"], "series": [{"series": "A molecule breaks one of a surface atom's bonds (the proton's relay: none; the surface: Si(100)-(2×1), with one H on each dimer atom; the site: 1; the bond: to *SiH (a dimer bond); the atom's end groups: H; the atom's bonds to the solid: 3; the reacting element: Ge)", "what_changes": "the etchant", "here": "HCl"}, {"series": "A molecule breaks one of a surface atom's bonds (the etchant: HCl; the proton's relay: none; the surface: Si(100)-(2×1), with one H on each dimer atom; the site: 1; the atom's end groups: H; the atom's bonds to the solid: 3; the reacting element: Ge; the kind of bond: one to the solid)", "what_changes": "the bond", "here": "to *SiH (a dimer bond)"}, {"series": "A molecule breaks one of a surface atom's bonds (the etchant: HCl; the proton's relay: none; the surface: Si(100)-(2×1), with one H on each dimer atom; the site: 1; the bond: to *SiH (a dimer bond); the atom's end groups: H; the atom's bonds to the solid: 3)", "what_changes": "the reacting element", "here": "Ge"}], "method": {"slab": "The slab was cut from the bulk crystal, with 7 atomic layers and an H-capped back. The lowest 2 layers and their H are held. For this record DFT relaxed all but the 32 held atoms of the slab's 80 (GeSi₅₅H₂₄), in a periodic cell of 10.87 by 10.87 Å at 90° (1.18 nm²) that is 27.5 Å high.", "dft": "Plane-wave PAW DFT, with a cutoff of 510 eV (around which the plane waves fade out), a 2×2 mesh of k-points shifted from Γ by 0.5 and 0.5 of a step, Gaussian smearing of 0.01 eV and a dipole correction. Each gas is one molecule in a box, at the same cutoff. Structures were converged on r²SCAN+rVV10's own forces, to 0.03 eV/Å unless a doubt says otherwise, by our optimiser, in which a learned potential only chooses the next point. Each energy is then a single point with a search for lower electronic states, magnetic ones included. The values in HSE06-D3(BJ), rev-vdW-DF2, RPBE and ωB97M-V are such single points on r²SCAN+rVV10's structures, and not those methods' own minima or saddles. RPBE has no dispersion term, so can put a state that dispersion binds, as it does a large adsorbed molecule, far too high.", "search": "Paths were searched with the potential PET-MAD (PET-MAD-S 1.6, learned from r²SCAN without spin), with D3(BJ) added. From 1 choice of reacting atoms it relaxed 300 poses with the bonds half made, tried to climb from 19 of them to saddles, and drove the bonds from 78 other starts, and found 1 path. 2 of the lowest paths were then tried in DFT. A path, or another reaction altogether, may exist. Beside those counts, a second search from 32 new starts, with another learned potential, offered DFT one further path.", "zero_point_terms": "They are harmonic, from the vibrations of 10 atoms at and around the reacting bonds, with all the others held.", "warnings": "The optimiser's points go through the program's interface for dynamics, which can warn of a trajectory's energy whenever the search jumps to an unrelated structure. A real change of electronic state at a given structure shows against its single point, and is then listed as a doubt."}, "known_errors": ["Where 17 saddles from the same search were set against experiments, mostly for small molecules on silicon and metals, r²SCAN+rVV10's energy from the gas was off by 0.38 eV on average (70% of their mean size), and too low in 16. Against seven measured activation energies of eliminations from silanes, halodisilanes and germanes in the gas, r²SCAN+rVV10 with zero-point terms was off by 0.18 eV on average (8%), and missed our mark on the changes between like reactions (0.28 eV off, or about 100% of their mean size). On those molecules ωB97M-V (7%) and CCSD(T) (5%) met our marks. The highest step of one atom's removal didn't predict the measured activation energies of eight whole etches of Si and SiO₂, and missed our mark. Three of those, all by halogens or their atoms, had a stage for which no path to a stable product was found, and the other five were off by 0.8 eV on average (about 80%).", "In a random 44 steps with a whole barrier, a harder search from another seed moved that by a mean 0.04 eV (3%), and lowered no highest saddle by over 0.05 eV, but in two it found only a barrier 0.3 or 0.5 eV (5 or 48%) higher. Of eight with a partial or stray path, it lowered one by 1.05 eV (75% of those barriers' mean). Of 11 with no barrier, it gave a saddle in one. ", "Energies are electronic ones, extrapolated to no smearing, with no zero-point, thermal or entropy terms and no spin–orbit coupling. They hold for this slab and coverage, and the slab's size wasn't varied for this case."], "doubts": ["This is the flat monohydride, whereas a wafer that was last cleaned in HF is rougher and richer in H."], "reacting_bonds": {"mechanism_searched": "The reacting Ge atom gains Cl, and the Si atom from which it parts gains H.", "where_the_product's_search_began": "directly", "bonds_to_form": ["Ge49–Cl81", "Si52–H82"], "bonds_to_break": ["Cl81–H82", "Ge49–Si52"]}, "outcome": "No path for this step was found, so the barrier is unknown. The search ended thus: “It reacted in another way first.” The product is the lowest that a separate search with the potential found, relaxed by DFT.", "values": [{"quantity": "barrier", "definition": "No path was found.", "eV": null}, {"quantity": "adsorption energy", "definition": "The energy of the adsorbed complex less that of the reactants apart. It's negative where the gas binds, before it reacts. Only places near the reacting sites were searched.", "eV": {"r²SCAN+rVV10": -0.15, "HSE06-D3(BJ)": -0.18, "rev-vdW-DF2": -0.14, "RPBE": 0.08, "ωB97M-V": -0.15}, "agreement": "The slab's 4 methods with dispersion agree on the sign, and span 0.04 eV, or 27% of r²SCAN+rVV10's value. RPBE, without dispersion, has the opposite sign to r²SCAN+rVV10.", "zero_point_term_to_add_eV": {"r²SCAN+rVV10": 0.03}}, {"quantity": "reaction energy", "definition": "The energy of the surface after the step less that of the reactants apart. It's negative where the step releases energy.", "eV": {"r²SCAN+rVV10": -0.6, "HSE06-D3(BJ)": -0.6, "rev-vdW-DF2": -0.58, "RPBE": -0.14, "ωB97M-V": -0.64}, "agreement": "The slab's 4 methods with dispersion agree on the sign, and span 0.06 eV, or 10% of r²SCAN+rVV10's value. RPBE, without dispersion, has the same sign as r²SCAN+rVV10.", "zero_point_term_to_add_eV": {"r²SCAN+rVV10": 0.06}}], "states": {"about": "All of these are r²SCAN+rVV10's, unless a key names another method. An atom's number is its place in the cell, and a bonded neighbour is any atom within about 1.3 times the sum of the covalent radii, which at a saddle can be a mere contact. Energies count from the surface before the step, with any arriving gas far away. Stiff vibrations are the harmonic ones above 1300 cm⁻¹, of the atoms around the reacting bonds alone. Bader's charges are left out where their basins were doubtful, and on a slab with covalent bonds between like atoms, where their signs can mislead. Löwdin's are on another scale, and are too positive by the electrons that their orbitals miss, as their mean shows. A slab's gap and edges are those of the whole thin slab at its k-points, surface states and underside included, so they aren't the material's own. Those points omit Γ, so they can overstate even the slab's gap, and serve only to compare states. Where a molecule has no bound empty level, its LUMO is a state of its box. The dipole is the whole cell's, and is positive where its positive end is on top.", "in_order": [{"state": "the surface before the step", "is": "a minimum", "lengths_Å": {"Ge49–Si52": 2.45}, "stiff_vibrations_per_cm": [2065, 2160], "bonded_neighbours_Å": {"Ge49": "H73 1.54, Si48 2.39, Si41 2.39, Si52 2.45", "Si52": "H76 1.49, Si43 2.35, Si44 2.35, Ge49 2.45"}, "loewdin_charges_e": {"Ge49": 0.03, "Si52": 0.18, "mean of all atoms": 0.04}, "gap_eV": {"r²SCAN+rVV10": 1.7, "HSE06-D3(BJ)": 2.12}, "band_edges_from_the_vacuum_eV": {"r²SCAN+rVV10": {"highest_filled": -5.23, "lowest_empty": -3.53}, "HSE06-D3(BJ)": {"highest_filled": -5.47, "lowest_empty": -3.34}}, "dipole_e_Å": 0.04}, {"state": "the arriving gas", "is": "a molecule of HCl", "lengths_Å": {"Cl81–H82": 1.28}, "stiff_vibrations_per_cm": [2972], "bonded_neighbours_Å": {"Cl81": "H82 1.28", "H82": "Cl81 1.28"}, "loewdin_charges_e": {"Cl81": -0.19, "H82": 0.28, "mean of all atoms": 0.05}, "homo_lumo_gap_eV": {"r²SCAN+rVV10": 7.77, "HSE06-D3(BJ)": 8.29}}, {"state": "the adsorbed complex", "is": "a minimum off the path, the lowest that was found with the gas whole, which may lie at another site", "energy_eV": -0.15, "lengths_Å": {"Cl81–H82": 1.29, "H82–H73": 1.9, "H82–Ge49": 2.91}, "stiff_vibrations_per_cm": [1990, 2172, 2823], "bonded_neighbours_Å": {"Ge49": "H73 1.55, Si41 2.39, Si48 2.39, Si52 2.45", "H73": "Ge49 1.55", "Cl81": "H82 1.29", "H82": "Cl81 1.29"}, "loewdin_charges_e": {"Ge49": 0.02, "H73": -0.05, "Cl81": -0.19, "H82": 0.26, "mean of all atoms": 0.04}, "gap_eV": {"r²SCAN+rVV10": 1.7, "HSE06-D3(BJ)": 2.12}, "dipole_e_Å": -0.1}, {"state": "the surface after the step", "is": "a minimum", "energy_eV": -0.6, "lengths_Å": {"Ge49–Cl81": 2.18, "Si52–H82": 1.48, "Cl81–H82": 2.66, "Ge49–Si52": 4.31}, "stiff_vibrations_per_cm": [2055, 2163, 2233], "bonded_neighbours_Å": {"Ge49": "H73 1.54, Cl81 2.18, Si48 2.39, Si41 2.39", "Si52": "H82 1.48, H76 1.49, Si44 2.35, Si43 2.35", "Cl81": "Ge49 2.18", "H82": "Si52 1.48"}, "loewdin_charges_e": {"Ge49": 0.35, "Si52": 0.27, "Cl81": -0.27, "H82": -0.04, "mean of all atoms": 0.04}, "gap_eV": {"r²SCAN+rVV10": 1.73, "HSE06-D3(BJ)": 2.16}, "band_edges_from_the_vacuum_eV": {"r²SCAN+rVV10": {"highest_filled": -5.56, "lowest_empty": -3.83}, "HSE06-D3(BJ)": {"highest_filled": -5.81, "lowest_empty": -3.65}}, "dipole_e_Å": -0.18}]}, "structures": {"about": "Positions in Å of the reacting groups and the atoms that hold them, with the vacuum along +z. The minima and saddles are r²SCAN+rVV10's. The slab is periodic in its plane, so two bonded atoms may be printed a cell apart.", "the surface before the step": "Si41 4.17 6.74 13.72; Si43 4.00 1.43 13.73; Si44 6.72 4.15 13.73; Si48 1.42 3.99 13.72; Ge49 3.22 4.93 14.98; Si52 4.95 3.20 14.95; H73 2.83 5.32 16.41; H76 5.34 2.82 16.34", "the surface after the step": "Si41 4.16 6.79 13.73; Si43 4.03 1.39 13.73; Si44 6.76 4.12 13.73; Si48 1.36 3.99 13.73; Ge49 2.49 5.66 15.01; Si52 5.54 2.62 15.05; H73 1.42 6.73 15.32; H76 6.51 1.64 15.61; Cl81 3.08 5.08 17.03; H82 4.86 3.29 16.19"}, "run_times": ["r²SCAN+rVV10 relaxation, with the learned potential PET-MAD choosing the steps, 7 runs (80 to 82 atoms): 35 to 69 s each on 16 vCPUs (AMD EPYC).", "r²SCAN+rVV10 single point, with a search for lower electronic states, 7 runs (80 to 82 atoms): 53 to 214 s each on 16 vCPUs (AMD EPYC, Intel Xeon).", "search for the step's paths with the learned potential PET-MAD and D3(BJ), 2 runs (82 atoms): 4,822 to 5,699 s each on 16 vCPUs (AMD EPYC).", "starts for a second search with the learned potential PET-MAD and D3(BJ), 2 runs (82 atoms): 210 to 464 s each on 8 vCPUs (AMD EPYC).", "searches for saddles and their ends with a learned potential, and not DFT, 2 runs (82 atoms): 52 to 106 s each on one shared H100.", "search for the lowest product with the learned potential PET-MAD and D3(BJ) (82 atoms): 132 s on 16 vCPUs (AMD EPYC).", "r²SCAN+rVV10 relaxation of a molecule in the DFT code, with the learned potential PET-MAD choosing the steps (2 atoms): 11 s on 8 vCPUs (AMD EPYC).", "r²SCAN+rVV10 single point of a molecule in the DFT code, with a search for lower electronic states (2 atoms): 14 s on 8 vCPUs (AMD EPYC).", "rev-vdW-DF2 single point of a molecule in the DFT code, with a search for lower electronic states (2 atoms): 8 s on 8 vCPUs (AMD EPYC).", "RPBE single point of a molecule in the DFT code, with a search for lower electronic states (2 atoms): 5 s on 8 vCPUs (AMD EPYC).", "HSE06-D3(BJ) single point of a molecule in the DFT code, with a search for lower electronic states (2 atoms): 11 s on 8 vCPUs (AMD EPYC).", "ωB97M-V single point of a molecule in the DFT code, with a search for lower electronic states (2 atoms): 29 s on 8 vCPUs (AMD EPYC).", "rev-vdW-DF2 single point, with a search for lower electronic states, 5 runs (80 to 82 atoms): 30 to 58 s each on 16 vCPUs (AMD EPYC, Intel Xeon).", "RPBE single point, with a search for lower electronic states, 5 runs (80 to 82 atoms): 28 to 40 s each on 16 vCPUs (AMD EPYC, Intel Xeon).", "HSE06-D3(BJ) single point, with a search for lower electronic states, 5 runs (80 to 82 atoms): 12 to 13 s each on one H200.", "ωB97M-V single point, with a search for lower electronic states, 5 runs (80 to 82 atoms): 32 to 37 s each on one H200.", "r²SCAN+rVV10 force constants by finite differences in the DFT code, 5 runs (80 to 82 atoms): 222 to 540 s each on 16 vCPUs (AMD EPYC, Intel Xeon).", "r²SCAN+rVV10 force constants by finite differences in the DFT code (2 atoms): 21 s on 8 vCPUs (AMD EPYC).", "single points on a second search's paths with the learned potential PET-MAD and D3(BJ) (82 atoms): 25 s on 4 vCPUs (AMD EPYC).", "r²SCAN+rVV10 search for saddles and their ends in the DFT code, with the learned potential PET-MAD choosing the steps (82 atoms): 3,702 s on 16 vCPUs (Intel Xeon)."]}